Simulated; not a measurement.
{"formula": "MgV4O10·4H2O", "space_group": "P-1", "property": "effective masses", "method": {"name": "r²SCAN+U without spin–orbit coupling or phonons, as the bare bands' conductivity masses, averaged over each edge's carriers at 300 K", "program": "The DFT code and BoltzTraP2 26.3.1"}, "notes": ["A carrier's mass is the harmonic mean over directions.", "The distance to the next band is the least at one k-point, among the states within 0.1 eV of the edge.", "A density-of-states mass is that of one band with both spins which would hold as many carriers.", "The moments are held in their order, which a real crystal may have lost at 300 K. Another order, even of nearly the same energy, can halve or double a heavy mass.", "Values are capped at 50 mₑ. A heavier mass is only rough, and the interpolation's noise can make it far too light.", "These masses can depend strongly on the U, and with the same U two codes differed by a quarter in one of our tests. Real carriers in such a crystal may hop as small polarons, which are left out.", "Coordinates of k are in the reciprocal axes of the conventional cell.", "The remaining notes are on the crystal's structure and ground state.", "r²SCAN+U can choose the wrong magnetic order, or give one to a crystal that really has none.", "A U can give moments to a compound with one d electron that really has none, as it does the metal SrVO₃, and VO₂, whose ions really pair."], "caution": "Some of these results are doubtful; see the notes after them.", "values": {"electron_mass_mₑ": 8.6, "electron_masses_by_direction_mₑ": {"at 3° from b": 4.2, "at 12° from the normal to the bc plane": 11, "at 11° from the normal to the ab plane": 44}, "electron_density_of_states_mass_mₑ": 6.8, "effective_density_of_conduction_states_at_300_K_per_cm3": 4.4e+20, "conduction_bottom_at": "near k = (0.31, 0.41, 0.32)", "distance_to_the_next_conduction_band_of_its_spin_eV": 0.08, "distance_to_the_conduction_bottom_of_the_other_spin_eV": 0.12, "hole_mass_mₑ": 4.2, "hole_masses_by_direction_mₑ": {"at 3° from the normal to the ac plane": 2.4, "at 3° from a": 3.4, "normal to the ab plane": "over 50"}, "hole_density_of_states_mass_mₑ": 3.8, "effective_density_of_valence_states_at_300_K_per_cm3": 1.9e+20, "valence_top_at": "zone-boundary point k = (0, 0, 0.5)", "distance_to_the_next_valence_band_of_its_spin_eV": 0.08, "distance_to_the_valence_top_of_the_other_spin_eV": 1.98}, "structure": {"cell": {"a": 6.292, "b": 6.467, "c": 7.958, "alpha": 85.46, "beta": 67.28, "gamma": 78.93}, "sites": [["Mg", "1a", 0, 0, 0], ["V", "2i", 0.226, 0.3388, 0.3994], ["V", "2i", 0.2756, 0.8202, 0.5328], ["O", "2i", 0.1146, 0.6279, 0.51], ["O", "2i", 0.1415, 0.282, 0.9177], ["O", "2i", 0.1735, 0.8914, 0.7448], ["O", "2i", 0.2497, 0.0331, 0.3949], ["O", "2i", 0.2777, 0.8701, 0.0687], ["O", "2i", 0.3423, 0.3857, 0.1847], ["O", "2i", 0.4324, 0.2899, 0.5314], ["H", "2i", 0.1889, 0.3562, 0.9948], ["H", "2i", 0.2498, 0.2948, 0.7928], ["H", "2i", 0.3059, 0.9236, 0.1674], ["H", "2i", 0.415, 0.7735, -0.0062]], "relaxed_in": "r²SCAN+U (U = 1 eV on V)", "starting_structure": "a calculated one from the Materials Project"}, "ground_state": {"method": "r²SCAN+U", "program": "dft", "energy_above_hull_meV_per_atom": 0, "magnetic_order": "ferromagnetic", "kind_of_order_is_decided_in_this_method": false}, "notes_on_the_results": {"notes": ["Holes, whose edge lies at the zone-boundary point k = (0, 0, 0.5): 2.40 mₑ at 3° from the normal to the ac plane, 3.39 at 3° from a and 4800 normal to the ab plane, with a harmonic mean of 4.22. Their density-of-states mass, that of one band with both spins which would hold as many carriers as all their valleys do, is 3.81 mₑ. At the edge's own wavevector, the next band of its spin lies 0.12 eV lower. Among the states within 0.1 eV of the edge, that vertical distance falls to about 0.08 eV. The other spin's edge lies about 1.98 eV lower.", "The gap of these bands, 1.78 eV, is well under HSE06's, 3.18, but HSE06 can overstate the gaps of such compounds, so either may be the nearer.", "The remaining notes are on the crystal's structure and ground state.", "The magnetic order is undecided, since the lowest states are too close to rank with confidence.", "The gap depends on the order: in r²SCAN+U and on the same k-points, another state, with opposed spins and no net moment, has a gap that is 0.21 eV wider."], "on_the_method": {"known_error": "We have no test on magnets or on bands as narrow as its electrons' and holes', whose masses depend strongly on the functional and the U, and whose real carriers often hop as small polarons."}}, "run_times": {"this_property": ["r²SCAN+U single point with band energies, 6 runs (27 atoms, 180 k-points, spin-polarised): from 32 s (bands at 1 k-point) to 71 s (bands at 307 k-points) on 16 vCPUs (AMD EPYC), summing to 5.0 min.", "BoltzTraP2, band interpolation and Boltzmann transport (27 atoms, 9 bands, 632 irreducible k-points): 9 s on 4 vCPUs (Intel Xeon).", "Together these used 81 vCPU-minutes."]}}